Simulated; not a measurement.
{"formula": "Fr3MgH5", "space_group": "I4/mcm", "property": "refractive index and optical absorption", "method": {"name": "r²SCAN+rVV10 by independent particles, moved to HSE06's gap, without excitons, local fields, phonons or spin–orbit coupling", "program": "dft", "known_error": "In our tests on 54 crystals with direct gaps over 1.2 eV, it missed the refractive index measured below the gap by 3% on average, while Abbe numbers were about a quarter too high, and absorption near the edge was often only half the measured."}, "notes": ["The onsets share the error of HSE06's gap. In our tests on 150 semiconductors to which it gave 1 to 4 eV, HSE06 missed the measured gap by 0.3 eV on average, and was up to about 1 eV too narrow in ionic ones.", "The remaining notes are on the crystal's structure and ground state.", "Nearly all the compounds of Fr from which the hull is built are copies of like elements' compounds, so a missing competing phase is likelier than usual.", "The gap in r²SCAN+rVV10 is typically 20 to 30% too narrow, by our tests."], "structure": {"cell": {"a": 8.373, "c": 12.809}, "sites": [["Fr", "4a", 0, 0, 0.25], ["Fr", "8h", 0.1796, 0.6796, 0], ["Mg", "4b", 0, 0.5, 0.25], ["H", "4c", 0, 0, 0], ["H", "16l", 0.1259, 0.6259, 0.3357]], "relaxed_in": "r²SCAN+rVV10", "starting_structure": "a guess, made by putting other elements into another crystal's structure, with its cell estimated from like compounds, by learned potentials and a fit to DFT's volumes"}, "values": {"refractive_index_at_long_wavelengths": 1.79, "electronic_permittivity": 3.2, "refractive_index_at_589_nm": 1.84, "refractive_index_at_589_nm_by_polarisation": {"across c": 1.84, "along c": 1.85}, "birefringence_at_long_wavelengths": 0.007, "birefringence_at_589_nm": 0.01, "abbe_number": 19, "onset_of_direct_absorption_at_1_per_μm_eV": 3.27, "onset_above_band_gap_eV": 0.14, "onset_of_direct_absorption_at_10_per_μm_eV": 4.51, "direct_absorption_at_589_nm_per_μm": 0, "efficiency_of_an_ideal_solar_cell_0.5_μm_thick_by_direct_absorption_percent": 2.2}, "ground_state": {"method": "r²SCAN+rVV10", "program": "dft", "energy_above_hull_meV_per_atom": 0, "magnetic_order": "none"}, "notes_on_the_results": {"notes": ["Every transition is moved up by 0.52 eV, which makes the least direct gap 3.13 eV, as in HSE06. That is also its band gap.", "The transition across r²SCAN+rVV10's least direct gap, at Γ, is weak: its Kane energy 2|p|²/m is 0.70 eV, as a mean over polarisations (0.00 across c and 2.1 along c). That is summed over the 2 transitions within about 0.03 eV of the lowest. The first transition at that point whose mean Kane energy is 1 eV or more lies 1.67 eV higher.", "Some polarisation reaches 1 per μm at 3.18 eV, and at 3.38 eV all of them do, a spread of 0.20 eV. By axis, it is first reached at 3.38 eV across c and 3.18 eV along c.", "Up to 10 eV, the mean ε₂, smoothed by 0.1 eV, has peaks of 3.5 at 6.0 eV and 3.5 at 7.2 eV.", "Sunlight (AM1.5G) offers 1.3 mA/cm² above the band gap of 3.13 eV, of which a film 500 nm thick on a mirror, with no reflection at its front, absorbs 0.9. With only the radiative loss of a perfect absorber with that gap, a film's efficiency would be 2.2%."]}, "run_times": {"this_property": ["HSE06 single point with band energies (18 atoms, 3×3×3 k-mesh, bands at 2 k-points): 20 s on 32 vCPUs (Intel Xeon).", "r²SCAN+rVV10 single point with independent-particle optics, 2 runs (18 atoms, 75 k-points): 80 s (1 k-point for the optics, 37 empty bands) and 13 min (82 empty bands, k·p interpolation between the k-points) on 4 vCPUs (Intel Xeon).", "Together these used 70 vCPU-minutes."]}}